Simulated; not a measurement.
{"formula": "YIrSi", "space_group": "Pnma", "property": "core-level shift in X-ray photoemission", "of": {"line": "Si 2p", "reference": "silicon, in space group 227"}, "method": {"name": "r²SCAN without spin–orbit coupling, with a core electron lifted to the Fermi level on one atom in a supercell of 48 atoms, and the valence electrons relaxed (ΔSCF). Our own script subtracts the reference crystal's result", "program": "VASP 6.6.1, with our DFT code and pydefect 0.10.1 for a charged supercell's images", "known_error": "In our tests on 43 lines of metals it missed the measured shifts by 0.3 eV on average, and Pd's and Pt's in intermetallics were about 0.6 too high."}, "notes": ["The reference is counted from its valence band's top, so the shift is higher than it would be from its Fermi level, by up to its gap. The reference's hole is corrected for its periodic images, and that is subtracted with it.", "A positive shift is a higher binding energy than the reference's. The initial-state part is from the level's depth in the ground state, and the screening part is positive where the hole is screened less well than in the reference. Satellites, vibrations and surfaces are left out.", "The level's depth is from the crystal's own cell, and the screening part from two runs of the supercell with the same settings, with the hole and without. There the hole's atom is a species of its own, and the others may have softer PAW files.", "The reference was calculated at its measured structure."], "structure": {"cell": {"a": 6.852, "b": 4.222, "c": 7.428}, "sites": [["Y", "4c", 0.0014, 0.25, 0.1877], ["Ir", "4c", 0.1559, 0.25, 0.5665], ["Si", "4c", 0.3002, 0.25, 0.8912]], "relaxed_in": "r²SCAN", "starting_structure": "a calculated one from the Materials Project"}, "values": {"binding_energy_from_the_fermi_level_eV": 98.84, "binding_energy_shift_eV": 0.05, "initial_state_part_eV": 0.35, "screening_part_eV": -0.3, "counted_from": "the Fermi level", "reference_counted_from": "the valence band's top"}, "ground_state": {"method": "r²SCAN", "program": "our DFT code", "energy_above_hull_meV_per_atom": 0, "magnetic_order": "none"}, "notes_on_the_results": {"notes": ["The remaining notes are on the crystal's structure and ground state.", "An estimate puts this formula's other structure higher. It rests on a stored DFT result in ABINIT's r²SCAN, shifted by a fit to the scale of our DFT code's r²SCAN. Only the shift depends on a structure that a learned potential relaxed."]}, "run_times": {"this_property": ["Our DFT code, r²SCAN DFPT permittivity and Born charges with their ground state (2 atoms, 9×9×9 k-mesh, further k-points of its own for the field's response): 3 s on 4 vCPUs (AMD EPYC).", "pydefect, image-charge correction: 2 s on 4 vCPUs (AMD EPYC).", "Its runs, timed or not, include those on its reference."]}}